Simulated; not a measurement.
{"formula": "CrNi5Al6", "space_group": "Cmmm", "property": "relaxed structure and formation energy", "method": {"name": "r²SCAN", "program": "dft", "known_error": "On magnetic metals in our tests, it missed measured formation enthalpies by 0.08 eV per atom and volumes by 2% on average. Its competing phases and elements may have used any of our builds. Put on one zero, their energies agreed within 0.13 meV per atom in nine of ten, but about one magnetic run in fifty ended in another state."}, "notes": ["A learned potential took the relaxation's first steps, and DFT finished it. No distortion of lower symmetry was looked for, except any that an order of spins or orbitals brings, so the crystal may be unstable against one.", "The hull is built from a list of measured and predicted phases of these elements, in the same method. Most of those were relaxed by a learned potential and then loosely by DFT, which in a few left the potential's cell as it was.", "In our tests the cohesive energies of 22 transition metals missed by 0.4 eV per atom on average, and a compound carries its elements' errors in proportion.", "The states at the Fermi level are averaged over about 0.1 eV.", "A label such as Ni1 counts that element's sites, in the structure's order.", "The formation energy is relative to antiferromagnetic bcc Cr, ferromagnetic fcc Ni and fcc Al.", "Our list of phases has no other structure of this formula, so none was compared.", "r²SCAN puts the magnetic metals Cr, Fe and Co too low in energy beside many of their compounds, so one that has been made can seem unstable, most of all where that element is among its competing phases. In our tests, the formation energies of CoSb, Co₂P, Zr₂Co, HfCo₂, FeGe, FeSi and Cr₃Si lay about 0.1 to 0.2 eV per atom above measured ones, but those of Pt's alloys with Cr or Fe (CrPt₃, FePt, FePt₃ and Fe₃Pt) lay about as far below.", "r²SCAN can give a metal moments that are too large, or that the real one lacks, and can choose the wrong order."], "caution": "Some of these results are doubtful; see the notes after them.", "values": {"formation_energy_eV_per_atom": -0.551, "energy_above_hull_meV_per_atom": 56, "cohesive_energy_eV_per_atom": 4.58, "band_gap_eV": 0.0, "states_at_fermi_level_per_eV_per_atom": 0.36, "unenhanced_sommerfeld_coefficient_mJ_per_K2_per_mol_of_atoms": 0.85, "density_g_per_cm3": 5.75, "volume_Å3_per_atom": 12.21, "magnetic_order": "antiferromagnetic", "kind_of_order_is_decided_in_this_method": false, "net_moment_μB_per_formula_unit": 0.0, "dimensions_of_bonding": 3, "is_polar": false, "nearest_neighbours_Å": {"Ni–Al": 2.44, "Cr–Al": 2.56}, "neighbours": {"Cr": "8 Al (4 at 2.56 and 4 at 2.58 Å) and 6 Ni (4 at 2.85 and 2 at 2.89 Å)", "Ni1": "8 Al (4 at 2.46 and 4 at 2.55 Å), 2 Cr at 2.89 Å and 4 Ni at 2.91 Å", "Ni2": "8 Al (2 at 2.50, 4 at 2.53 and 2 at 2.54 Å), 2 Cr at 2.85 Å and 2 Ni at 2.89 Å", "Ni3": "8 Al (2 at 2.44, 2 at 2.47 and 4 at 2.50 Å) and 6 Ni (2 at 2.89, 2 at 2.90 and 2 at 2.91 Å)", "Al1": "6 Ni (2 at 2.46, 2 at 2.47 and 2 at 2.50 Å), 2 Cr at 2.56 Å and 5 Al (1 at 2.71 and 4 at 2.96 Å)", "Al2": "7 Ni at 2.44 to 2.55 Å, 1 Cr at 2.58 Å and 6 Al at 2.82 to 2.96 Å"}, "lowest_mixture_of_other_formulas": [{"formula": "NiAl", "space_group": "Pm-3m", "share_of_atoms": 0.458, "formation_energy_eV_per_atom": -0.676, "structure_is_from": "the Materials Project"}, {"formula": "Ni3Al4", "space_group": "Ia-3d", "share_of_atoms": 0.438, "formation_energy_eV_per_atom": -0.654, "structure_is_from": "the Materials Project"}, {"formula": "Cr4Al", "space_group": "I4/m", "share_of_atoms": 0.104, "formation_energy_eV_per_atom": -0.113, "structure_is_from": "Alexandria"}], "energy_above_that_mixture_meV_per_atom": 56}, "structure": {"cell": {"a": 4.109, "b": 12.355, "c": 5.773}, "sites": [["Cr", "2a", 0, 0, 0], ["Ni", "2d", 0, 0, 0.5], ["Ni", "4i", 0, 0.3398, 0], ["Ni", "4j", 0, 0.3331, 0.5], ["Al", "4l", 0, 0.5, 0.2652], ["Al", "8n", 0, 0.172, 0.2548]], "relaxed_in": "r²SCAN", "before_relaxation": {"source": "a calculated one from the Alexandria database", "space_group": "Cmmm", "cell": {"a": 4.042, "b": 12.146, "c": 6.02}, "sites": [["Cr", "2a", 0, 0, 0], ["Ni", "2d", 0, 0, 0.5], ["Ni", "4i", 0, 0.3322, 0], ["Ni", "4j", 0, 0.3283, 0.5], ["Al", "4l", 0, 0.5, 0.2595], ["Al", "8n", 0, 0.1665, 0.253]]}}, "notes_on_the_results": {"notes": ["The magnetic order is undecided, since the lowest states are too close to rank with confidence."]}, "run_times": {"relaxation_and_ground_state": ["The learned potential PET-OMat, first guess at the structure, which DFT may not use (12 atoms): 13 s on 4 vCPUs (AMD EPYC).", "r²SCAN single point, 5 runs (12 atoms, spin-polarised): from 13 s (72 k-points) to 19 s (288 k-points, light settings) on 4 vCPUs (AMD EPYC), summing to 84 s.", "r²SCAN single point, 9 runs (spin-polarised): from 8 s (12 atoms, 300 k-points, light settings) to 48 s (24 atoms, 288 k-points) on 16 vCPUs (AMD EPYC), summing to 3.0 min.", "r²SCAN relaxation, 2 runs (spin-polarised): 15 s (12 atoms, 270 k-points, 6 steps) and 30 s (24 atoms, 162 k-points, 5 steps) on 16 vCPUs (AMD EPYC).", "r²SCAN single point with band energies (24 atoms, 288 k-points, bands at 160 k-points, spin-polarised): 61 s on 16 vCPUs (AMD EPYC).", "Together these used 83 vCPU-minutes."]}}